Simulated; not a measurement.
{"formula": "Na3BaSr2Sb3", "space_group": "Amm2", "property": "spin–orbit splittings at the band edges", "method": {"name": "r²SCAN with spin–orbit coupling", "program": "dft", "known_error": "In our tests on 11 semiconductors with no atom heavier than tellurium, r²SCAN's split-off energies were typically 5% under the measured ones (in Carrier and Wei, arXiv:cond-mat/0403409), while its gaps are usually too narrow, and its spin splittings have had only one test against measurement (Sakano et al., arXiv:1205.3005)."}, "notes": ["The bands, and so the gap, were made self-consistent with spin–orbit coupling, with no atom moved.", "The remaining notes are on the crystal's structure and ground state.", "The gap in r²SCAN+rVV10 is typically 20 to 30% too narrow, by our tests.", "With spin–orbit coupling a gap in r²SCAN+rVV10 is usually too narrow, so it needn't be nearer the real one than the gap without."], "caution": "Some of these results are doubtful; see the notes after them.", "values": {"r²SCAN_gap_without_the_coupling_eV": 1.39, "r²SCAN_gap_with_the_coupling_eV": 1.25, "valence_top_at": "Γ", "conduction_bottom_at": "Γ", "valence_spin_splitting_meV": 0, "valence_spin_splitting_coefficient_α_eV_Å": 0.16, "conduction_spin_splitting_meV": 0, "conduction_spin_splitting_coefficient_α_eV_Å": "under 0.05"}, "structure": {"cell": {"a": 4.913, "b": 14.52, "c": 8.222}, "sites": [["Na", "2a", 0, 0, 0], ["Na", "4d", 0, 0.1205, 0.3606], ["Ba", "2b", 0.5, 0, 0.6646], ["Sr", "4e", 0.5, 0.2083, 0.0353], ["Sb", "2b", 0.5, 0, 0.2338], ["Sb", "4d", 0, 0.1714, 0.7443]], "relaxed_in": "r²SCAN+rVV10", "starting_structure": "a calculated one from the Open Quantum Materials Database"}, "ground_state": {"method": "r²SCAN+rVV10", "program": "dft", "energy_above_hull_meV_per_atom": 1, "magnetic_order": "none"}, "notes_on_the_results": {"notes": ["Without the coupling, the valence edge at Γ has three levels within 193 meV. With it, the second pair of levels there lies 130 meV lower than the first, and the third 421 meV lower. The closest fit to one threefold level has a split-off energy of 329 meV. That doesn't count as a value, since without the coupling another level lies only 105 meV beyond them, and may be among those pairs.", "Without the coupling, the conduction edge isn't a threefold level that lies clear of the other bands, so it gets no split-off energy.", "Spins at the valence edge: the band's two branches lie within 1 meV of each other. Near Γ they part by 2αk, with a linear coefficient α of 0.16 eV Å along [1 0 0], 0.05 along [0 1 0], and next to nothing at right angles to both. The spins keep mostly to one axis, along [0 1 0]. Their component along it makes up 96% of their squared length, with each direction of k weighted by its splitting squared. But the spin–orbit field that splits the branches keeps less to one axis than the spins do, since they follow it more fully along some axes than along others. The field's share, which is the largest α² over the sum of α² along α's three principal axes, is 90%, and counts as the overall share. Rashba's pattern makes up 69% of the spins' squared length, with the same weights.", "Spins at the conduction edge: the band's two branches lie within 1 meV of each other. Near Γ they have no splitting that is linear in k, or one with a coefficient under 0.05 eV Å. The fit gives about 0.011, which is too small to be resolved here."]}, "run_times": {"this_property": ["r²SCAN single point, 2 runs (9 atoms): 8 s (45 k-points) and 18 s (144 k-points) on 4 vCPUs (AMD EPYC).", "r²SCAN single point with band energies, 2 runs (9 atoms, 45 k-points): 10 s (bands at 4 k-points) and 24 s (bands at 64 k-points) on 4 vCPUs (AMD EPYC).", "r²SCAN+SOC single point with band energies (9 atoms, 45 k-points, with a search for the band edges over many further k-points): 37 s on 16 vCPUs (AMD EPYC).", "Together these used 14 vCPU-minutes."]}}